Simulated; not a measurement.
{"series": "A surface atom hands back one end group and leaves with two (the surface: Si₀.₅Ge₀.₅(100)-(2×1), with one X on each dimer atom; the site: atom 55, (*Si)SiX₃; the atom's end groups: X₃; the atom's bonds to the solid: 1; the earlier steps: 2 × X₂; the group that moves: X)", "what_changes": "the halogen X", "about": "These values are gathered from the members' own records, and the series may have further members that aren't given here. A pair of members is compared in the methods that have both. The methods disagree on it if two put it in opposite orders, each by more than any stated margin, and it's otherwise too close to tell if one is within that margin. Signs are counted likewise. A percentage is null where the mean size is within the margin. Agreement between methods doesn't show that they're right.", "quantities": [{"quantity": "the reaction energy, in eV", "methods_and_checks": [{"for": ["F"], "about": "Plane-wave PAW DFT on slabs in VASP 6.6.1, with no zero-point terms. A learned potential proposed the structures, r²SCAN+rVV10 converged them, and any other method is a single point on those. Against seven measured activation energies of eliminations from silanes, halodisilanes and germanes in the gas, r²SCAN+rVV10 with zero-point terms was off by 0.18 eV on average (8%), and missed our mark on the changes between like reactions (0.28 eV off, or about 100% of their mean size). On those molecules ωB97M-V (7%) and CCSD(T) (5%) met our marks. Taking SiF₂, SiCl₂, GeCl₂ or GeBr₂ out of a whole dimer on a perfect (100) terrace needed about twice the energy that their measured desorption temperatures imply (2.1 eV or 93% more, for an assumed prefactor of 10¹⁴ per second), which missed our mark, so a real face probably loses them by another route. These checks, and any counts of repeated searches, are from calculations in our DFT code, another code. The quickest 26 of 28 steps that were searched afresh in both codes had the same sort of outcome, though in one a search found only a part of the path. Their r²SCAN+rVV10 barriers and other energies differed by a mean 0.018 eV (under 2%), and by at most 0.05 eV but for two reaction energies (0.13 and 0.28 eV), whose searches probably found different products. The other 2 weren't compared. RPBE has no dispersion term, so can put a state that dispersion binds, as it does a large adsorbed molecule, far too high. The methods' agreement is therefore also counted without it."}, {"for": ["Cl"], "about": "Plane-wave PAW DFT on slabs in VASP 6.6.1, with no zero-point terms. A learned potential proposed the structures, r²SCAN+rVV10 converged them, and any other method is a single point on those. Against seven measured activation energies of eliminations from silanes, halodisilanes and germanes in the gas, r²SCAN+rVV10 with zero-point terms was off by 0.18 eV on average (8%), and missed our mark on the changes between like reactions (0.28 eV off, or about 100% of their mean size). On those molecules ωB97M-V (7%) and CCSD(T) (5%) met our marks. Taking SiF₂, SiCl₂, GeCl₂ or GeBr₂ out of a whole dimer on a perfect (100) terrace needed about twice the energy that their measured desorption temperatures imply (2.1 eV or 93% more, for an assumed prefactor of 10¹⁴ per second), which missed our mark, so a real face probably loses them by another route. These checks, and any counts of repeated searches, are from calculations in our DFT code, another code. The quickest 26 of 28 steps that were searched afresh in both codes had the same sort of outcome, though in one a search found only a part of the path. Their r²SCAN+rVV10 barriers and other energies differed by a mean 0.018 eV (under 2%), and by at most 0.05 eV but for two reaction energies (0.13 and 0.28 eV), whose searches probably found different products. The other 2 weren't compared. RPBE has no dispersion term, so can put a state that dispersion binds, as it does a large adsorbed molecule, far too high. The methods' agreement is therefore also counted without it. A value “on a cluster” is a hybrid's on the slab, corrected to the named method on a cluster that is cut from it, and so isn't independent of that hybrid's."}], "members": [{"member": "F", "note": "Its own record lists a doubt. Earlier steps left its group in a pit, and the value includes the relief of any strain there.", "r²SCAN+rVV10": 2.49, "HSE06-D3(BJ)": 2.37, "rev-vdW-DF2": 2.01, "RPBE": 1.26}, {"member": "Cl", "note": "Its own record lists a doubt. Earlier steps left its group in a pit, and the value includes the relief of any strain there. Its layer is crowded, and the value includes that strain or its relief.", "r²SCAN+rVV10": 1.07, "HSE06-D3(BJ)": 1.18, "rev-vdW-DF2": 0.92, "RPBE": -0.51, "ωB97M-V on a cluster": 0.9}], "agreement": {"margin": 0.03, "all methods but RPBE and ωB97M-V on a cluster": {"on_each_member's_sign": {"agree": 2, "disagree": 0}, "on_each_pair's_order": {"agree": 1, "disagree": 0}}, "all methods": {"on_each_member's_sign": {"agree": 1, "disagree": 1}, "on_each_pair's_order": {"agree": 1, "disagree": 0}}, "HSE06-D3(BJ) against r²SCAN+rVV10": {"on_each_member's_sign": {"agree": 2, "disagree": 0}, "on_each_pair's_order": {"agree": 1, "disagree": 0}, "mean_difference": -0.005, "mean_absolute_difference_as_percent_of_the_mean_size": 6.5, "mean_absolute_difference_in_changes_between_members_as_percent_of_their_mean_size": 16.2}, "rev-vdW-DF2 against r²SCAN+rVV10": {"on_each_member's_sign": {"agree": 2, "disagree": 0}, "on_each_pair's_order": {"agree": 1, "disagree": 0}, "mean_difference": -0.315, "mean_absolute_difference_as_percent_of_the_mean_size": 17.7, "mean_absolute_difference_in_changes_between_members_as_percent_of_their_mean_size": 23.2}, "RPBE against r²SCAN+rVV10": {"on_each_member's_sign": {"agree": 1, "disagree": 1}, "on_each_pair's_order": {"agree": 1, "disagree": 0}, "mean_difference": -1.41, "mean_absolute_difference_as_percent_of_the_mean_size": 78.9, "mean_absolute_difference_in_changes_between_members_as_percent_of_their_mean_size": 24.6}}}]}